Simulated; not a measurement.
{"formula": "Fe6NiP4", "space_group": "P-6m2", "property": "orbital make-up of the electronic states", "method": {"name": "r²SCAN, with Löwdin's projections of the states", "program": "our DFT code", "known_error": "In our tests on 61 crystals, our DFT code and VASP agreed within 0.05 eV on a centre and 1 point on a share nine times in ten, but another choice of orbitals often changes a share by 10 to 60% of itself, and typically moves a centre by 0.1 eV, or by 0.3 for an early metal's d and 0.7 for a metal's p."}, "notes": ["Our DFT code projects the states on free atoms' orbitals, made orthogonal by Löwdin's method, and our own script averages over energy, so counts and shares are approximate.", "A shell's centre is the mean energy of the middle 80% of its filled states, over all its element's atoms, and its marks are the means around their 10% and 90% points. Its count includes its share of the bonds, so a formally empty shell has one too.", "Energies are from the Fermi level, and states are counted down to −12 eV, or −17 for P 3p. A shell may have gaps between its marks, so its centre is a mean and needn't be a level. Weight in a distant band can pull a mark far out, and the centre too.", "Densities of states are of both spins, and are converged to about 5%, except beside narrow peaks and in dips. Those at the Fermi level are averaged over about 0.1 eV, so beside a steep edge they take in its tail.", "The rest of the states lies in shells that aren't named, such as most elements' outer s, or in no orbital, as between the atoms. Most metals' empty p shells aren't projected on, so their neighbours' counts and shares take in part of that weight.", "The remaining notes are on the crystal's structure and ground state.", "r²SCAN puts the magnetic metals Cr, Fe and Co too low in energy beside many of their compounds, so one that has been made can seem unstable, most of all where that element is among its competing phases.", "r²SCAN can give a metal moments that are too large, or that the real one lacks, and can choose the wrong order."], "caution": "The crystal's structure or ground state is in some doubt; see the notes after the results.", "values": {"filled_shells": {"Fe 3d": {"electrons_per_atom": 6.9, "centre_eV": -2.75, "lower_mark_eV": -5.5, "upper_mark_eV": -0.8}, "Ni 3d": {"electrons_per_atom": 8.9, "centre_eV": -1.9, "lower_mark_eV": -3.9, "upper_mark_eV": -0.9}, "P 3p": {"electrons_per_atom": 3.8, "centre_eV": -5.51, "lower_mark_eV": -7.7, "upper_mark_eV": -2.4}}, "states_at_the_fermi_level_per_eV_per_atom": 0.51, "mean_states_per_eV_per_atom_in_ranges_from_the_fermi_level": {"−1.5 to 0 eV": 0.9, "−0.3 to 0 eV": 0.55, "0 to 0.3 eV": 0.59, "0 to 1.5 eV": 0.76}, "shares_at_the_fermi_level_percent": {"Fe 3d": 74, "Ni 3d": 10, "P 3p": 10, "the rest": 7}, "states_at_the_fermi_level_per_eV_per_atom_of_its_element": {"Fe 3d": 0.69, "Ni 3d": 0.54, "P 3p": 0.13}}, "structure": {"cell": {"a": 6.764, "c": 3.165}, "sites": [["Fe", "3j", 0.5385, 0.4615, 0], ["Fe", "3k", 0.1972, 0.8028, 0.5], ["Ni", "1a", 0, 0, 0], ["P", "1c", "1/3", "2/3", 0], ["P", "3k", 0.8312, 0.1688, 0.5]], "relaxed_in": "r²SCAN", "starting_structure": "a calculated one from the Alexandria database"}, "ground_state": {"method": "r²SCAN", "program": "our DFT code", "energy_above_hull_meV_per_atom": 107, "magnetic_order": "antiferromagnetic", "kind_of_order_is_decided_in_this_method": false}, "notes_on_the_results": {"notes": ["Within 1.5 eV of the Fermi level the density of states, per eV and atom and averaged over about 0.1 eV, is highest (1.53) at the lower end of that range. Within 1.5 eV of the Fermi level it is lowest (0.50) at +0.05 eV.", "The remaining notes are on the crystal's structure and ground state.", "The magnetic order is undecided, since the lowest states are too close to rank with confidence.", "In its magnetic order, a distortion strains the crystal by up to 0.6% and shifts atoms by up to 0.07 Å, which is averaged out in the structure that is given."]}, "run_times": {"this_property": ["Our DFT code, r²SCAN single point with density of states (22 atoms, 198 k-points, 1,260-point k-mesh for the density of states, spin-polarised): 2.6 min on 16 vCPUs (AMD EPYC)."]}}